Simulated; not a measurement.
{"formula": "CsBaCoF6", "space_group": "Imma", "property": "magnetic ground state among collinear orders", "method": {"name": "r²SCAN+U (U = 2.3 eV on Co)", "program": "dft", "known_error": "On oxides and halides with a U in our tests, it told rightly whether a magnet has a net moment or is an antiferromagnet in 158 of 184, missed measured ordered moments by 0.3 μB on average, and gave an order to 10 of 11 that really have none. Its competing phases and elements may have used any of our builds. Put on one zero, their energies agreed within 0.13 meV per atom in nine of ten, but about one magnetic run in fifty ended in another state."}, "notes": ["The moments are spins alone, and a site's is that within a sphere whose radius is about 0.4 of its atom's shortest bond.", "A label such as F3 counts that element's sites, in the structure's order.", "In our tests on five chlorides and bromides, the gap in r²SCAN with a U was up to 1.5 eV too narrow. We have tested no fluoride, whose gap may be several eV too narrow."], "caution": "Some of these results are doubtful; see the notes after them.", "values": {"magnetic_order": "antiferromagnetic", "kind_of_order_is_decided_in_this_method": true, "net_moment_μB_per_formula_unit": 0.0, "site_moments_μB": {"Co": [3.13, -3.13], "F3": [0.12, -0.12]}, "list_of_orders": [{"order": "the ground state's order (spins opposed in all of the Co–Co pairs at 3.81 Å and all at 6.72 Å)", "energy_meV_per_magnetic_atom": -24}, {"order": "spins opposed in all of the Co–Co pairs at 3.81 Å and half at 6.72 Å", "energy_meV_per_magnetic_atom": -24}, {"order": "spins opposed in all of the Co–Co pairs at 3.81 Å and none at 6.72 Å", "energy_meV_per_magnetic_atom": -23}, {"order": "spins opposed in half of the Co–Co pairs at 3.81 Å and half at 6.72 Å", "energy_meV_per_magnetic_atom": -12.2}, {"order": "parallel spins", "energy_meV_per_magnetic_atom": 0}]}, "structure": {"cell": {"a": 7.628, "b": 8.501, "c": 10.402}, "sites": [["Cs", "4e", 0, 0.25, 0.5925], ["Ba", "4a", 0, 0, 0], ["Co", "4c", 0.25, 0.25, 0.25], ["F", "4e", 0, 0.25, 0.1865], ["F", "4e", 0, 0.25, 0.8716], ["F", "16j", 0.21, 0.0903, 0.3727]], "relaxed_in": "r²SCAN+U (U = 2.3 eV on Co)", "starting_structure": "a calculated one from the Alexandria database"}, "ground_state": {"method": "r²SCAN+U", "program": "dft", "energy_above_hull_meV_per_atom": 31}, "notes_on_the_results": {"notes": ["By their coarse meshes of k-points, the list's energies can be several meV off.", "Spins are opposed in all of the Co–Co pairs at 3.81 Å. The spins form alternating (101) layers, 3.1 Å apart. The pairs that F bridges at over 140° are Co–F–Co at 3.81 Å (142°), all opposed.", "This is the lowest state found from eight collinear starts. The list's distances and energies, per Co, are from rougher runs with fewer k-points, on the structure relaxed from parallel spins. With the full k-points, and relaxed only where that promised a gain, this state lies 24 meV per Co below parallel spins. Relaxing this order promised next to no gain, so its structure is the one to which the parallel start relaxed. The list leaves out further states, from −1.0 up.", "The electrons with a U may settle in several states, and this is the lowest that a search found in this cell."]}}